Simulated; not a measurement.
{"formula": "Ti4WGa3", "space_group": "I4/mmm", "property": "orbital make-up of the electronic states", "method": {"name": "r²SCAN, with Löwdin's projections of the states", "program": "our DFT code", "known_error": "In our tests on 61 crystals, our DFT code and VASP agreed within 0.05 eV on a centre and 1 point on a share nine times in ten, but another choice of orbitals often changes a share by 10 to 60% of itself, and typically moves a centre by 0.1 eV, or by 0.3 for an early metal's d and 0.7 for a metal's p."}, "notes": ["Our DFT code projects the states on free atoms' orbitals, made orthogonal by Löwdin's method, and our own script averages over energy, so counts and shares are approximate.", "A shell's centre is the mean energy of the middle 80% of its filled states, over all its element's atoms, and its marks are the means around their 10% and 90% points. Its count includes its share of the bonds, so a formally empty shell has one too.", "Energies are from the Fermi level, and states are counted down to −17 eV. A shell may have gaps between its marks, so its centre is a mean and needn't be a level. Weight in a distant band can pull a mark far out, and the centre too.", "Densities of states are of both spins, and are converged to about 5%, except beside narrow peaks and in dips. Those at the Fermi level are averaged over about 0.1 eV, so beside a steep edge they take in its tail.", "The rest of the states lies in shells that aren't named, such as most elements' outer s, or in no orbital, as between the atoms. Most metals' empty p shells aren't projected on, so their neighbours' counts and shares take in part of that weight.", "These states are calculated without spin–orbit coupling, which would split W 5d."], "structure": {"cell": {"a": 4.409, "c": 12.821}, "sites": [["Ti", "8g", 0, 0.5, 0.1233], ["W", "2a", 0, 0, 0], ["Ga", "2b", 0, 0, 0.5], ["Ga", "4e", 0, 0, 0.2423]], "relaxed_in": "r²SCAN", "starting_structure": "a calculated one from the Alexandria database"}, "values": {"filled_shells": {"Ti 3d": {"electrons_per_atom": 2.9, "centre_eV": -2.04, "lower_mark_eV": -4.9, "upper_mark_eV": -0.5}, "W 5d": {"electrons_per_atom": 5.1, "centre_eV": -2.31, "lower_mark_eV": -4.3, "upper_mark_eV": -1.4}, "Ga 4s": {"electrons_per_atom": 1.1, "centre_eV": -7.43, "lower_mark_eV": -9.3, "upper_mark_eV": -4.3}, "Ga 4p": {"electrons_per_atom": 2.5, "centre_eV": -3.31, "lower_mark_eV": -6.7, "upper_mark_eV": -1.4}}, "states_at_the_fermi_level_per_eV_per_atom": 0.59, "mean_states_per_eV_per_atom_in_ranges_from_the_fermi_level": {"−1.5 to 0 eV": 0.48, "−0.3 to 0 eV": 0.33, "0 to 0.3 eV": 1.21, "0 to 1.5 eV": 1.19}, "shares_at_the_fermi_level_percent": {"Ti 3d": 86, "Ga 4p": 7, "W 5d": 3, "the rest": 4}, "states_at_the_fermi_level_per_eV_per_atom_of_its_element": {"Ti 3d": 1.01, "W 5d": 0.16, "Ga 4s": 0.006, "Ga 4p": 0.11}}, "ground_state": {"method": "r²SCAN", "program": "our DFT code", "energy_above_hull_meV_per_atom": 44, "magnetic_order": "none"}, "notes_on_the_results": {"notes": ["Within 1.5 eV of the Fermi level the density of states, per eV and atom and averaged over about 0.1 eV, is highest (1.44) at +0.25 eV. Within 1.5 eV of the Fermi level it is lowest (0.19) at −0.35 eV."]}, "run_times": {"this_property": ["Our DFT code, r²SCAN single point with density of states (8 atoms, 9×9×9 k-mesh, 16×16×16 k-mesh for the density of states): 18 s on 16 vCPUs (AMD EPYC)."]}}